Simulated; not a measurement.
{"formula": "Y3Sc2Ge3", "space_group": "P6_3/mcm", "property": "plasma frequency and Fermi velocity", "method": {"name": "r²SCAN", "program": "The DFT code and BoltzTraP2 26.3.1", "known_error": "In our tests on 28 metals, its plasma frequencies missed the measured ones by 13% in the median and were mostly too high, most of all in the magnets Fe and FeSn, at 1.7 and 2.6 times the measured."}, "notes": ["BoltzTraP2 interpolated the bands from 2200 irreducible k-points. The sums over the Fermi surface are at 300 K, without spin–orbit coupling. The plasma frequency is Drude's, unscreened. All electrons are taken to have one mean free path λ, which isn't calculated. Correlations that make electrons heavier are left out.", "These are the figures of the magnetic order that is given, and can change much with that order."], "caution": "The crystal's structure or ground state is in some doubt; see the notes after the results.", "structure": {"cell": {"a": 8.33, "c": 6.119}, "sites": [["Y", "6g", 0.2465, 0, 0.25], ["Sc", "4d", "1/3", "2/3", 0], ["Ge", "6g", 0.603, 0, 0.25]], "relaxed_in": "r²SCAN", "starting_structure": "a calculated one, made by putting other elements into a structure from the Materials Project or the Crystallography Open Database and relaxing it with the learned potential PET-OMat"}, "values": {"plasma_frequency_eV": 1.77, "rms_fermi_velocity_1e5_m_per_s": 2.43, "resistivity_times_mean_free_path_1e-16_ohm_m2": 41.8, "lowest_plasma_frequency_eV": 1.72, "highest_plasma_frequency_eV": 1.88, "resistivity_times_mean_free_path_along_best_axis_1e-16_ohm_m2": 33.1, "resistivity_times_mean_free_path_along_worst_axis_1e-16_ohm_m2": 48.1, "spin_polarisation_of_current_percent": 60}, "ground_state": {"method": "r²SCAN", "program": "dft", "energy_above_hull_meV_per_atom": 2, "magnetic_order": "ferromagnetic", "kind_of_order_is_decided_in_this_method": false}, "notes_on_the_results": {"notes": ["The plasma frequency is 1.72 eV in the ab plane and 1.88 along c, with a root mean square of 1.77.", "The resistivity times λ is 48.1 × 10⁻¹⁶ Ω m² in the ab plane and 33.1 along c, with a harmonic mean of 41.8.", "The mean plasma frequency is 1.59 eV for the majority spin and 0.79 eV for the minority spin, which add in squares. In these sums the two spins have 0.28 and 0.19 states per eV and atom, with root-mean-square velocities of 2.81 and 1.71 × 10⁵ m/s. With one relaxation time, the current's spin polarisation is 60%, in favour of the majority spin.", "The remaining notes are on the crystal's structure and ground state.", "The magnetic order is undecided, since the lowest states are too close to rank with confidence. DFT often gives a metal weak moments that the real one lacks, so this one's may not be real."]}, "run_times": {"this_property": ["r²SCAN single point with band energies, 14 runs (16 atoms, 288 k-points, spin-polarised): from 41 s (bands at 35 k-points) to 1.9 min (bands at 733 k-points) on 16 vCPUs, summing to 18 min.", "BoltzTraP2, band interpolation and Boltzmann transport, 6 runs (16 atoms, 15 bands): from 4 s (35 irreducible k-points) to 46 s (2,200 irreducible k-points) on 4 vCPUs (AMD EPYC), summing to 75 s.", "Together these used 4.9 vCPU-hours."]}}